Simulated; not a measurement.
{"formula": "Rh6ZnGa5", "space_group": "Cmmm", "property": "electric field gradients and quadrupole couplings", "method": {"name": "r²SCAN", "program": "dft", "known_error": "In our tests on 74 crystals, 83 quadrupole couplings of various elements lay typically 10% from the measured ones, and within 25% four times in five, though small ones can be far off."}, "notes": ["The gradients are for atoms at rest. Vzz is the tensor's principal value of largest size. A coupling is the size of eQVzz/h, for the isotope's tabulated quadrupole moment Q (Stone, IAEA, INDC(NDS)-0833, 2021). A site's number counts its element's sites in the structure's order."], "caution": "Some of these results are doubtful; see the notes after them.", "structure": {"cell": {"a": 4.234, "b": 12.709, "c": 5.996}, "sites": [["Rh", "4k", 0, 0, 0.2547], ["Rh", "8n", 0, 0.3315, 0.2506], ["Zn", "2b", 0.5, 0, 0], ["Ga", "2c", 0.5, 0, 0.5], ["Ga", "4i", 0, 0.1634, 0], ["Ga", "4j", 0, 0.1668, 0.5]], "relaxed_in": "r²SCAN", "starting_structure": "a calculated one from the Alexandria database"}, "values": {"sites": {"Rh1": {"Vzz_1e21_V_per_m2": 1.2, "asymmetry": 0.5}, "Rh2": {"Vzz_1e21_V_per_m2": null}, "Zn": {"Vzz_1e21_V_per_m2": 0.09, "asymmetry": 0.54, "isotope": "67Zn", "quadrupole_coupling_size_MHz": 0.261, "highest_NQR_line_MHz": 0.075}, "Ga1": {"Vzz_1e21_V_per_m2": 1.64, "asymmetry": 0.6, "Vzz_axis": "along b", "isotope": "69Ga", "quadrupole_coupling_size_MHz": 6.76, "highest_NQR_line_MHz": 3.58}, "Ga2": {"Vzz_1e21_V_per_m2": 0.63, "asymmetry": 0.11, "Vzz_axis": "along c", "isotope": "69Ga", "quadrupole_coupling_size_MHz": 2.61, "highest_NQR_line_MHz": 1.31}, "Ga3": {"Vzz_1e21_V_per_m2": -0.5, "asymmetry": 0.63, "Vzz_axis": "along b", "isotope": "69Ga", "quadrupole_coupling_size_MHz": 2.09, "highest_NQR_line_MHz": 1.11}}}, "ground_state": {"method": "r²SCAN", "program": "dft", "energy_above_hull_meV_per_atom": 0, "magnetic_order": "none"}, "notes_on_the_results": {"notes": ["In 10²¹ V/m², Vzz comes out as −0.99 (asymmetry 0.32) at Rh2. That isn't given as a value, since it changes much with the k-points.", "At Ga3, a coarser mesh of k-points changes the gradient by 6%.", "By Löwdin's projections, Ga1's p orbital along the axis of Vzz holds 0.71 electrons, and the two across it 0.78 each on average; Ga2's p orbital along the axis of Vzz holds 0.71 electrons, and the two across it 0.78 each on average; Ga3's p orbital along the axis of Vzz holds 0.73 electrons, and the two across it 0.73 each on average. These counts move charge from anions to cations, so they compare only between sites with like neighbours, and to about 0.03 electron. In our tests an imbalance of under 0.2 electron followed the gradient poorly.", "At Rh1 and Zn, a coarser mesh of k-points may change the gradient by up to a quarter, or by 0.04 × 10²¹ V/m² where it is small."]}, "run_times": {"this_property": ["r²SCAN single point with electric field gradients (12 atoms, 1,152 k-points): 15 s on 16 vCPUs (AMD EPYC).", "r²SCAN single point with electric field gradients (12 atoms, 540 k-points): 26 s on 4 vCPUs (AMD EPYC).", "r²SCAN single point (12 atoms, 540 k-points): 77 s on 4 vCPUs (Intel Xeon).", "Together these used 11 vCPU-minutes."]}}